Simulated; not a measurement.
{"formula": "W2NiIr9", "space_group": "P4/mmm", "property": "orbital make-up of the electronic states", "method": {"name": "r²SCAN, with Löwdin's projections of the states", "program": "our DFT code", "known_error": "In our tests on 61 crystals, our DFT code and VASP agreed within 0.05 eV on a centre and 1 point on a share nine times in ten, but another choice of orbitals often changes a share by 10 to 60% of itself, and typically moves a centre by 0.1 eV, or by 0.3 for an early metal's d and 0.7 for a metal's p."}, "notes": ["Our DFT code projects the states on free atoms' orbitals, made orthogonal by Löwdin's method, and our own script averages over energy, so counts and shares are approximate.", "A shell's centre is the mean energy of the middle 80% of its filled states, over all its element's atoms, and its marks are the means around their 10% and 90% points. Its count includes its share of the bonds, so a formally empty shell has one too.", "Energies are from the Fermi level, and states are counted down to −12 eV, or −17 for W 5d. A shell may have gaps between its marks, so its centre is a mean and needn't be a level. Weight in a distant band can pull a mark far out, and the centre too.", "Densities of states are of both spins, and are converged to about 5%, except beside narrow peaks and in dips. Those at the Fermi level are averaged over about 0.1 eV, so beside a steep edge they take in its tail.", "The rest of the states lies in shells that aren't named, such as most elements' outer s, or in no orbital, as between the atoms. Most metals' empty p shells aren't projected on, so their neighbours' counts and shares take in part of that weight.", "These states are calculated without spin–orbit coupling, which would split Ir 5d and W 5d."], "caution": "The crystal's structure or ground state is in some doubt; see the notes after the results.", "values": {"filled_shells": {"W 5d": {"electrons_per_atom": 4.8, "centre_eV": -4.09, "lower_mark_eV": -7.0, "upper_mark_eV": -1.1}, "Ni 3d": {"electrons_per_atom": 8.7, "centre_eV": -2.04, "lower_mark_eV": -4.2, "upper_mark_eV": -0.6}, "Ir 5d": {"electrons_per_atom": 7.9, "centre_eV": -3.8, "lower_mark_eV": -6.6, "upper_mark_eV": -1.0}}, "states_at_the_fermi_level_per_eV_per_atom": 0.56, "mean_states_per_eV_per_atom_in_ranges_from_the_fermi_level": {"−1.5 to 0 eV": 0.94, "−0.3 to 0 eV": 0.69, "0 to 0.3 eV": 0.53, "0 to 1.5 eV": 0.74}, "shares_at_the_fermi_level_percent": {"Ir 5d": 69, "Ni 3d": 14, "W 5d": 9, "the rest": 8}, "states_at_the_fermi_level_per_eV_per_atom_of_its_element": {"W 5d": 0.3, "Ni 3d": 0.92, "Ir 5d": 0.52}}, "structure": {"cell": {"a": 3.852, "c": 11.478}, "sites": [["W", "2g", 0, 0, 0.3245], ["Ni", "1a", 0, 0, 0], ["Ir", "1c", 0.5, 0.5, 0], ["Ir", "2e", 0, 0.5, 0.5], ["Ir", "2h", 0.5, 0.5, 0.3335], ["Ir", "4i", 0, 0.5, 0.1674]], "relaxed_in": "r²SCAN", "starting_structure": "a calculated one from the Alexandria database"}, "ground_state": {"method": "r²SCAN", "program": "our DFT code", "energy_above_hull_meV_per_atom": 14, "magnetic_order": "antiferromagnetic"}, "notes_on_the_results": {"notes": ["Within 1.5 eV of the Fermi level the density of states, per eV and atom and averaged over about 0.1 eV, is highest (1.33) at the lower end of that range. Within 1.5 eV of the Fermi level it is lowest (0.51) at +0.25 eV.", "The remaining notes are on the crystal's structure and ground state.", "Only some starts reach its moments, and DFT often gives such a metal moments that the real one lacks, so this one's may not be real."]}, "run_times": {"this_property": ["Our DFT code, r²SCAN single point with density of states (24 atoms, 225 k-points, 1,377-point k-mesh for the density of states, spin-polarised): 8.3 min on 16 vCPUs (Intel Xeon)."]}}